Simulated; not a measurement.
{"conductor": "Ru (hcp)", "boundary": "(11-27)[1-100] symmetric tilt boundary", "disorientation_deg": 48, "series": ["The resistance of grain boundaries in Ru (hcp): symmetric tilt about [1-100]", "The resistance of the (11-27)[1-100] symmetric tilt boundary in hcp conductors"], "method": "Landauer transmission at zero bias between two semi-infinite perfect crystals, from plane-wave PAW DFT in our DFT code, in r²SCAN, PBEsol and LAK (the meta-GGA of Lebeda, Aschebrock and Kümmel), all on one structure. The junction's potential comes from a slab of 173 atoms, with about 15 Å or more of each crystal, k-points that span 38 Å or more, a Gaussian smearing of 0.1 eV and no search for lower electronic states. The program then solved that slab again with Fermi–Dirac occupations at 300 K, on k-points that it chose for an error of 1% in the resistance (130 inequivalent ones in r²SCAN, where the table of runs counts the first run's). Each crystal's potential comes from a bulk run of its own. The plane waves fade out smoothly around 450 eV in r²SCAN, 360 eV in PBEsol and 570 eV in LAK. The conductance per area, G, is averaged over the electrons' energies at 300 K, with the atoms at rest, and is summed over 346 inequivalent k-points in r²SCAN, which the program refined. With G₁ and G₂ the perfect crystals' ballistic conductances, the specific resistance is 1/G − (1/G₁ + 1/G₂)/2, a formula that takes the arriving electrons' directions to be randomised. 1 fΩ m² is 10⁻¹⁵ Ω m².", "structure_found_by": "The clean boundary is flat, ordered and at 0 K. 599 trials on interatomic potentials, ranked by the learned potential PET-MAD, proposed its forms. r²SCAN relaxed the best in a periodic bicrystal, whose boundaries are about 12 Å apart, and this is the lowest that ended soundly, or the simplest that ties with it. It was then set between two perfect crystals at r²SCAN's lattice, which were held at the offset of that bicrystal's grains, and r²SCAN relaxed the 18 Å between them again, in a slab with about 7 Å or more of each.", "tests": "On 15 ordered grain boundaries in 11 conductors, 25 Å of each crystal in the slab changed the resistance by at most 0.5%. Relaxing a region about 10 Å thicker around each of those boundaries changed its resistance by at most 2%. As a second code, SIESTA with TBtrans repeated 200 of our smaller ordered boundaries in PBEsol, on the same structures and by the same formula. Of those, 95 had a guest, and 183 were drawn at random. It gave no result on 2 more. Our DFT code's whole resistance differed from SIESTA's by a median 1.3%, and by at most 20%.", "lab_check": "This method missed its lab check. As a share of what measured polycrystals show for each boundary crossed, which is itself uncertain by up to twofold, the median resistance of clean coincidence boundaries was about 90% in Al, 20% in Cu and 20% in Ni. Against less certain measurements it was about 50% in Au and 80% in Mo. Aluminium's coherent twin resisted 9 times as much as in its one measurement, in each of two programs. Earlier studies by this method missed too, as real boundaries in bulk metals resisted more than the calculated ones.", "doubts": ["Some of these results are doubtful; see the notes after them."], "results": {"r²SCAN": {"specific_resistance_fOhm_m2": 0.739, "conductance_per_fOhm_m2": 0.7647, "perfect_crystal's_ballistic_conductance_per_fOhm_m2": 1.76, "percent_of_channels_reflected": 56.5, "program's_estimate_of_the_k_sum's_error_in_the_conductance_percent": 0.9}, "PBEsol": {"specific_resistance_fOhm_m2": 0.741, "conductance_per_fOhm_m2": 0.7625, "perfect_crystal's_ballistic_conductance_per_fOhm_m2": 1.75, "percent_of_channels_reflected": 56.5, "program's_estimate_of_the_k_sum's_error_in_the_conductance_percent": 0.8}, "LAK": {"specific_resistance_fOhm_m2": 0.746, "conductance_per_fOhm_m2": 0.7619, "perfect_crystal's_ballistic_conductance_per_fOhm_m2": 1.76, "percent_of_channels_reflected": 56.8, "program's_estimate_of_the_k_sum's_error_in_the_conductance_percent": 0.8}}, "range_across_methods_as_percent_of_their_mean": 0.9, "resistivity_that_one_such_boundary_across_a_line_every_10_nm_would_add_uOhm_cm": {"r²SCAN": 7.39, "PBEsol": 7.41, "LAK": 7.46}, "copper_calculated_likewise": {"boundary": "Σ5 (210)[001] symmetric tilt boundary", "specific_resistance_fOhm_m2": {"r²SCAN": 0.142, "PBEsol": 0.14, "LAK": 0.146}, "this_boundary's_over_that": {"r²SCAN": 5.2, "PBEsol": 5.3, "LAK": 5.1}}, "the_boundary": {"about": "In r²SCAN, for the clean boundary in the periodic bicrystal. A bond joins atoms within 3.24 Å. An atom is disturbed if its neighbours lie, as a root mean square, over a tenth of the shortest bond from their places in either grain.", "lattice_constants_A": [2.704, 2.704, 4.262], "energy_J_m2": 2.16, "excess_volume_A3_per_A2": 0.29, "repeat's_area_A2": 48.6, "the_boundary's_plane_is": "a mirror", "disturbed_atoms_per_nm2": 30.9, "net_bonds_missing_per_nm2": 10.3, "shortest_distances_A": {"bicrystal": {"Ru–Ru": 2.37}, "bulk": {"Ru–Ru": 2.64}}}, "its_electrons": {"method": "r²SCAN", "percent_reflected_at_0.15_eV_below_the_Fermi_level_at_it_and_0.15_eV_above": [58, 56, 55], "least_and_most_Bader_charge_e": {"between_the_crystals": {"Ru": [-0.04, 0.04]}, "in_the_lower_crystal": {"Ru": 0.0}}}, "structure": {"repeat_in_the_plane_A": [[4.6836, 0.0, 0.0], [-2.3418, 10.3799, 0.0]], "lower_crystal": {"fills_the_heights_below_A": 3.06, "vectors_A": [[4.6836, 0.0, 0.0], [2.3418, 10.3799, 0.0], [2.3418, 1.2328, 0.5552]], "atoms_A": [["Ru", 2.732, 2.287, 5.975], ["Ru", 4.293, 1.412, 7.918]]}, "atoms_between_A": [["Ru", 2.733, 6.498, 3.199], ["Ru", 1.951, 1.927, 3.475], ["Ru", 0.391, 7.722, 3.759], ["Ru", -0.392, 3.148, 4.048], ["Ru", -1.948, 8.959, 4.306], ["Ru", 1.947, 4.377, 4.599], ["Ru", 0.389, 10.187, 4.867], ["Ru", -0.393, 5.606, 5.147], ["Ru", 0.389, 1.048, 5.415], ["Ru", 1.955, 6.845, 5.695], ["Ru", 2.732, 2.273, 5.992], ["Ru", -0.395, 8.07, 6.24], ["Ru", 0.384, 3.508, 6.536], ["Ru", 1.971, 9.326, 6.797], ["Ru", 2.726, 4.733, 7.112], ["Ru", 1.945, 0.171, 7.355], ["Ru", 0.398, 5.947, 7.634], ["Ru", 4.306, 1.408, 7.933], ["Ru", 2.713, 7.214, 8.174], ["Ru", 1.918, 2.624, 8.499], ["Ru", 0.429, 8.43, 8.675], ["Ru", -0.376, 3.878, 9.075], ["Ru", -1.977, 9.706, 9.316], ["Ru", 1.929, 5.122, 9.631], ["Ru", 2.769, 0.518, 9.816], ["Ru", -0.448, 6.293, 10.018], ["Ru", 0.352, 1.774, 10.456], ["Ru", 2.047, 7.607, 10.699], ["Ru", 2.74, 3.002, 10.96], ["Ru", -0.359, 8.792, 11.049], ["Ru", 2.824, 5.345, 12.228], ["Ru", 2.084, 9.958, 12.228], ["Ru", 0.517, 6.31, 12.228], ["Ru", 2.016, 0.824, 12.228], ["Ru", 0.241, 3.719, 12.228], ["Ru", -0.359, 8.792, 13.407], ["Ru", 2.74, 3.002, 13.496], ["Ru", 2.047, 7.607, 13.757], ["Ru", 0.352, 1.774, 13.999], ["Ru", -0.448, 6.293, 14.438], ["Ru", 2.769, 0.518, 14.64], ["Ru", 1.929, 5.122, 14.825], ["Ru", -1.977, 9.706, 15.14], ["Ru", -0.376, 3.878, 15.381], ["Ru", 0.429, 8.43, 15.781], ["Ru", 1.918, 2.624, 15.956], ["Ru", 2.713, 7.214, 16.282], ["Ru", 4.306, 1.408, 16.522], ["Ru", 0.398, 5.947, 16.821], ["Ru", 1.945, 0.171, 17.101], ["Ru", 2.726, 4.733, 17.344], ["Ru", 1.971, 9.326, 17.658], ["Ru", 0.384, 3.508, 17.92], ["Ru", -0.395, 8.07, 18.216], ["Ru", 2.732, 2.273, 18.464], ["Ru", 1.955, 6.845, 18.76], ["Ru", 0.389, 1.048, 19.04], ["Ru", -0.393, 5.606, 19.308], ["Ru", 0.389, 10.187, 19.589], ["Ru", 1.947, 4.377, 19.857], ["Ru", -1.948, 8.959, 20.15], ["Ru", -0.392, 3.148, 20.408], ["Ru", 0.391, 7.722, 20.697], ["Ru", 1.951, 1.927, 20.98], ["Ru", 2.733, 6.498, 21.257]], "upper_crystal": {"fills_the_heights_above_A": 21.395, "vectors_A": [[-4.6836, 0.0, 0.0], [-2.3418, -10.3799, 0.0], [-2.3418, -1.2328, 0.5552]], "atoms_A": [["Ru", -0.39, 8.093, 18.203], ["Ru", -1.952, 8.968, 20.146]]}}, "notes_on_the_results": {"doubts": ["In the transmission's longer slab r²SCAN leaves a force of 0.15 eV/Å on a relaxed atom."]}, "run_times": ["r²SCAN relaxation between two leads, in our DFT code (115 atoms): 18 s on one H200.", "r²SCAN transmission in our DFT code (173 atoms): 526 s on one H200.", "PBEsol transmission in our DFT code (173 atoms): 420 s on one H200.", "LAK transmission in our DFT code (173 atoms): 1,161 s on one H200."]}